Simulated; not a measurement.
{"formula": "La2Pd3AgAl4", "space_group": "P-4m2", "property": "relaxed structure and formation energy", "method": {"name": "r²SCAN", "program": "dft", "known_error": "On alloys and other crystals with few anions or none in our tests, it missed measured formation enthalpies by 0.05 eV per atom and volumes by 1.5% on average. Its competing phases and elements may have used any of our builds. Put on one zero, their energies agreed within 0.13 meV per atom in nine of ten, but about one magnetic run in fifty ended in another state."}, "notes": ["A learned potential took the relaxation's first steps, and DFT finished it. No distortion of lower symmetry was looked for, except any that an order of spins or orbitals brings, so the crystal may be unstable against one.", "The hull is built from a list of measured and predicted phases of these elements, in the same method. Most of those were relaxed by a learned potential and then loosely by DFT, which in a few left the potential's cell as it was.", "In our tests the cohesive energies of 22 transition metals missed by 0.4 eV per atom on average, and a compound carries its elements' errors in proportion.", "The states at the Fermi level are averaged over about 0.1 eV.", "A label such as Pd1 counts that element's sites, in the structure's order.", "The formation energy is relative to double hcp La, fcc Pd (ferromagnetic in r²SCAN, unlike the real metal; the moments lower that metal by about 10 meV per Pd atom), fcc Ag and fcc Al.", "Our list of phases has no other structure of this formula, so none was compared."], "structure": {"cell": {"a": 4.441, "c": 10.204}, "sites": [["La", "2g", 0, 0.5, 0.2504], ["Pd", "1a", 0, 0, 0], ["Pd", "2g", 0, 0.5, 0.6259], ["Ag", "1b", 0.5, 0.5, 0], ["Al", "1c", 0.5, 0.5, 0.5], ["Al", "1d", 0, 0, 0.5], ["Al", "2g", 0, 0.5, 0.8711]], "relaxed_in": "r²SCAN", "before_relaxation": {"source": "a calculated one from the Alexandria database", "space_group": "P-4m2", "cell": {"a": 4.381, "c": 10.608}, "sites": [["La", "2g", 0, 0.5, 0.2572], ["Pd", "1a", 0, 0, 0], ["Pd", "2g", 0, 0.5, 0.6286], ["Ag", "1b", 0.5, 0.5, 0], ["Al", "1c", 0.5, 0.5, 0.5], ["Al", "1d", 0, 0, 0.5], ["Al", "2g", 0, 0.5, 0.8684]]}}, "values": {"formation_energy_eV_per_atom": -0.758, "energy_above_hull_meV_per_atom": 40, "cohesive_energy_eV_per_atom": 4.5, "band_gap_eV": 0.0, "states_at_fermi_level_per_eV_per_atom": 0.7, "unenhanced_sommerfeld_coefficient_mJ_per_K2_per_mol_of_atoms": 1.66, "density_g_per_cm3": 6.71, "volume_Å3_per_atom": 20.13, "magnetic_order": "none", "dimensions_of_bonding": 3, "is_polar": false, "nearest_neighbours_Å": {"Pd–Al": 2.5, "Ag–Al": 2.58, "La–Al": 3.38}, "neighbours": {"La": "8 Al at 3.38 Å, 6 Pd (4 at 3.38 and 2 at 3.39 Å) and 2 Ag at 3.39 Å", "Pd1": "4 Al at 2.58 Å, 4 Ag at 3.14 Å and 4 La at 3.39 Å [distorted cuboctahedron]", "Pd2": "5 Al (1 at 2.50 and 4 at 2.57 Å) and 4 La at 3.38 Å", "Ag": "4 Al at 2.58 Å, 4 Pd at 3.14 Å and 4 La at 3.39 Å [distorted cuboctahedron]", "Al1 and Al2": "4 Pd at 2.57 Å, 4 Al at 3.14 Å and 4 La at 3.38 Å", "Al3": "3 Pd (1 at 2.50 and 2 at 2.58 Å), 2 Ag at 2.58 Å and 4 La at 3.38 Å"}, "lowest_mixture_of_other_formulas": [{"formula": "LaPd2Al3", "space_group": "P6/mmm", "share_of_atoms": 0.628, "formation_energy_eV_per_atom": -0.877, "structure_is_from": "the Materials Project"}, {"formula": "La3Pd4Al4", "space_group": "Immm", "share_of_atoms": 0.236, "formation_energy_eV_per_atom": -0.875, "structure_is_from": "Alexandria"}, {"formula": "La14Ag51", "space_group": "P-6", "share_of_atoms": 0.121, "formation_energy_eV_per_atom": -0.253, "structure_is_from": "the Materials Project"}, {"formula": "LaPdAg", "space_group": "Pnma", "share_of_atoms": 0.014, "formation_energy_eV_per_atom": -0.636, "structure_is_by_analogy": true}], "energy_above_that_mixture_meV_per_atom": 40}, "notes_on_the_results": {"notes": ["No lower state came from starting with parallel or opposed spins."]}, "run_times": {"relaxation_and_ground_state": ["The learned potential PET-MAD, first guess at the structure, which DFT may not use (10 atoms): 8 s on 4 vCPUs (AMD EPYC).", "r²SCAN single point, 8 runs (10 atoms): from 12 s (192 k-points, light settings) to 35 s (192 k-points, spin-polarised, light settings) on 4 vCPUs (AMD EPYC), summing to 3.0 min.", "r²SCAN single point, 4 runs (20 atoms, spin-polarised, light settings): from 15 s (98 k-points) to 26 s (96 k-points) on 16 vCPUs (AMD EPYC), summing to 83 s.", "r²SCAN relaxation (10 atoms, 196 k-points, 5 steps): 13 s on 16 vCPUs (AMD EPYC).", "r²SCAN single point with band energies (10 atoms, 256 k-points, bands at 115 k-points): 15 s on 16 vCPUs (AMD EPYC).", "Together these used 42 vCPU-minutes."]}}